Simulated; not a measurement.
{"property": "binding energies and charge levels of a defect pair", "host": "zinc-blende InP", "formula": "InP", "space_group": "F-43m", "defect": "O on a site of P next to a vacancy of In", "symbol": "O_P–v_In", "method": "The defects' values and the gaps are calculated by DFT, and not measured. The main ones are the hybrid HSE06's, with r²SCAN's beside them where those were obtained. The program is the DFT code (and for some runs version 0.2.0), a plane-wave PAW code, at 420 eV, with one mean-value k-point in each supercell. In every functional the cell is held at r²SCAN's lattice, and the host's sites and the distances between them are r²SCAN's. At each charge r²SCAN relaxed many starts in the small cell (sites, bonds made or broken, spins and random moves), and the best of those in the main cell. HSE06 then relaxed the best few at the charges that might be stable, with further starts where a carrier might settle on one atom. In the main cell the lowest states' energies add r²SCAN's change from that k-point to a 2×2×2 mesh. Charged cells have Kumagai and Oba's correction (Phys. Rev. B 89, 195205), by our own code, with the static permittivity. Band edges are the perfect crystal's in the same functional, a hybrid's from a coarse mesh plus r²SCAN's change to a fine one, and they aren't shifted to the measured gap. As a check of the size, r²SCAN's lowest structures were relaxed again in the large cell. There is no spin–orbit coupling, dispersion term or vibrational energy. Each run's spin is collinear and fixed. Open shells with no net spin were tried only on dangling bonds in a covalent crystal, or where some moments had turned over by themselves. Holes on separate anions were mostly tried only with parallel spins, so their net spin is undecided.", "known_error": "Against 60 measured levels of pairs, most of them in Si and none a deep one in an oxide, this method's HSE06 missed by 0.09 eV on average and by at most 0.42, so close levels or spins may be in the wrong order, and 14 of the 60 came out metastable or at or beyond a band's edge. Against 18 measured binding energies HSE06 missed by 0.21 eV on average and by at most 0.74, nearly always binding too strongly. Other functionals' values weren't checked against measurements. Levels in wide-gap oxides and nitrides are probably less sure, since they move with the share of exact exchange. The large cell moved about 95% of r²SCAN's levels and bindings by 0.09 eV or less, though it tends to move a layered host's further. Searching 61 defects again, with three times the random moves, found a lower state in HSE06 for 5 of them, by 0.2 to 0.5 eV, and at 7 of 183 stable charges.", "definitions": "The two parts are nearest neighbours of their kinds of site, and an interstitial lies beside its partner or on an atom beside it. A binding energy is the separate parts' energy less the pair's, so it's positive where they attract. At a fixed charge the parts share it in the cheapest way that their counted states allow, which may leave a hole (h⁺) or an electron (e⁻) to the crystal. At a given Fermi level each has its own stable charge, and electrons come and go at that level. A neutral defect is the lowest of its neutral state and its charged ones with their carriers given to the crystal, at the band's edge or self-trapped. Each charge has the lowest sites, shape and spin that were found for it, so a level may join states on unlike sites. Levels are thermodynamic. Stable charges, structures and unlabelled values are HSE06's. A level at or just beyond an edge is of a localised state, and may lie inside the real gap, above all where HSE06's is too narrow. Another functional's values are for the same charges, from its own valence band, and may lie outside its own gap. They're left out where no such state was obtained in it, or its lowest isn't counted. A state isn't counted if a carrier has over 30% of its weight spread on the far half of the atoms, so shallow, hydrogen-like levels are missing, and such a donor or acceptor shows as charged across the gap. Nor is one in which the host breaks down at an extreme charge, by joining its anions with more holes than the parts bring or by further atoms leaving their sites, though most that have a milder charge's shape do count, as do most pairs with v_O at +2. Such states weren't searched in full. A state's energy is its cell's less the perfect cell's, with its electrons exchanged at the valence band's top and no reservoir for its atoms. Its nearest atoms are in Å from its middle. An atom's moment is the spin in its share of the cell, which can be a neighbour's dangling bond's. A small v is a vacancy.", "notes_with_values_in_HSE06_unless_they_name_another_method": ["Some of these results are doubtful; see the notes after them."], "band_gap_eV": {"HSE06": 1.35, "r2SCAN": 1.03}, "binding_energies": {"at_fixed_charge": [{"reaction": "O_P(+1) + v_In(0) + h⁺ → O_P–v_In(+2)", "doubt": "Undecided, since in HSE06 it would move by -0.8 eV with the rearranged states that aren't counted.", "binding_eV": {"HSE06": 1.3}}, {"reaction": "O_P(+1) + v_In(-1) → O_P–v_In(0)", "binding_eV": {"HSE06": 1.49, "r2SCAN": 1.4, "r2SCAN_in_the_large_cell": 1.41}}, {"reaction": "O_P(+1) + v_In(-2) → O_P–v_In(-1)", "binding_eV": {"HSE06": 1.78, "r2SCAN": 1.64, "r2SCAN_in_the_large_cell": 1.64}}, {"reaction": "O_P(+1) + v_In(-3) → O_P–v_In(-2)", "binding_eV": {"HSE06": 2.05, "r2SCAN": 1.88, "r2SCAN_in_the_large_cell": 1.87}}], "by_fermi_level_in_HSE06": [{"fermi_level": "the valence band's top", "reaction": "O_P(+1) + v_In(0) → O_P–v_In(+2) + e⁻", "doubt": "Undecided, since in HSE06 it would move by -0.8 eV with the rearranged states that aren't counted.", "binding_eV": {"HSE06": 1.3}}, {"fermi_level": "mid-gap", "reaction": "O_P(+1) + v_In(-2) → O_P–v_In(-1)", "doubt": "Undecided, since in HSE06 it would move by -0.5 eV with the rearranged states that aren't counted.", "binding_eV": {"HSE06": 1.78}}, {"fermi_level": "the conduction band's bottom", "reaction": "O_P(0) + v_In(-3) → O_P–v_In(-2) + e⁻", "binding_eV": {"HSE06": 1.84}}], "between_neutral_defects_in_HSE06": {"binding_eV": {"HSE06": 2.01}, "with_their_carriers_in_the_crystal": []}, "further_apart_in_r2SCAN": {"charge": -2, "about": "Some pairings beyond nearest neighbours, on the nearest pair's kinds of site, each relaxed once at its spin, with no search. A negative energy means that it's bound more strongly.", "pairings": [{"sites_apart_Å": 4.9, "energy_above_the_nearest_pair_eV": {"r2SCAN": 1.19}}]}}, "stable_charges_in_HSE06": [2, 0, -1, -2], "charge_transition_levels": [{"transition": "(+2/0)", "above_valence_band_eV": {"HSE06": 0.22, "r2SCAN": -0.21, "r2SCAN_in_the_large_cell": -0.23}, "below_conduction_band_in_HSE06_eV": 1.13}, {"transition": "(0/-1)", "above_valence_band_eV": {"HSE06": 0.36, "r2SCAN": 0.21, "r2SCAN_in_the_large_cell": 0.23}, "below_conduction_band_in_HSE06_eV": 1.0}, {"transition": "(-1/-2)", "above_valence_band_eV": {"HSE06": 0.69, "r2SCAN": 0.46, "r2SCAN_in_the_large_cell": 0.46}, "below_conduction_band_in_HSE06_eV": 0.66}], "levels_of_metastable_charges_between": [{"transition": "(+2/+1)", "above_valence_band_eV": {"HSE06": 0.24, "r2SCAN": -0.3}, "below_conduction_band_in_HSE06_eV": 1.11}, {"transition": "(+1/0)", "above_valence_band_eV": {"HSE06": 0.2, "r2SCAN": -0.13}, "below_conduction_band_in_HSE06_eV": 1.15}], "levels_at_or_just_beyond_an_edge_in_HSE06": [{"transition": "(+4/+2)", "above_valence_band_eV": {"HSE06": 0.0, "r2SCAN": -0.35, "r2SCAN_in_the_large_cell": -0.35}, "below_conduction_band_in_HSE06_eV": 1.35}], "parts_alone": {"O_P": {"stable_charges_in_HSE06": [1, 0], "charge_transition_levels": [{"transition": "(+1/0)", "above_valence_band_eV": {"HSE06": 1.14, "r2SCAN": 0.87, "r2SCAN_in_the_large_cell": 0.86}, "below_conduction_band_in_HSE06_eV": 0.21}], "levels_at_or_just_beyond_an_edge_in_HSE06": [{"transition": "(0/-1)", "above_valence_band_eV": {"HSE06": 1.43, "r2SCAN": 1.14, "r2SCAN_in_the_large_cell": 1.12}, "below_conduction_band_in_HSE06_eV": -0.08}]}, "v_In": {"stable_charges_in_HSE06": [0, -1, -2, -3], "charge_transition_levels": [{"transition": "(0/-1)", "above_valence_band_eV": {"HSE06": 0.62, "r2SCAN": 0.32, "r2SCAN_in_the_large_cell": 0.33}, "below_conduction_band_in_HSE06_eV": 0.73}, {"transition": "(-1/-2)", "above_valence_band_eV": {"HSE06": 0.64, "r2SCAN": 0.45, "r2SCAN_in_the_large_cell": 0.46}, "below_conduction_band_in_HSE06_eV": 0.71}, {"transition": "(-2/-3)", "above_valence_band_eV": {"HSE06": 0.96, "r2SCAN": 0.7, "r2SCAN_in_the_large_cell": 0.69}, "below_conduction_band_in_HSE06_eV": 0.39}]}}, "states": [{"method": "HSE06, with r²SCAN's change to the finer mesh in its energy", "charge": 5, "stable_for_fermi_levels_eV": null, "net_spin_μB": 1, "structure": "One P lies 0.66 Å from a 4-fold site of In, with 1 O at 1.62 Å and 1 P at 2.16 Å. One O lies 0.97 Å from a 4-fold site of In, with 2 P at 1.62 to 1.67 Å. A 4-fold site of P is empty, 2.56 Å from the P and 2.92 Å from the O. A 4-fold site of P is empty, 2.57 Å from the P and 2.90 Å from the O. The two empty sites are 4.18 Å apart. Those two atoms are 1.62 Å apart. Its largest moments, in μB, are 0.65 on P and 0.11 on O.", "energy_eV": {"HSE06": 5795.623}, "of_which_Kumagai_Oba_correction_eV": 1.627}, {"method": "HSE06, with r²SCAN's change to the finer mesh in its energy", "charge": 4, "stable_for_fermi_levels_eV": null, "net_spin_μB": 0, "structure": "One P lies between the sites, with 1 O at 1.67 Å, 1 P at 2.25 Å and 1 In at 2.88 Å. One O lies 0.97 Å from a 4-fold site of In, with 2 P at 1.67 Å. A 4-fold site of P is empty, 1.80 Å from the P and 2.73 Å from the O. A 4-fold site of P is empty, 3.40 Å from the P and 2.96 Å from the O. The two empty sites are 4.18 Å apart. Those two atoms are 1.67 Å apart.", "energy_eV": {"HSE06": 5795.376}, "of_which_Kumagai_Oba_correction_eV": 0.963}, {"method": "HSE06, with r²SCAN's change to the finer mesh in its energy", "charge": 3, "stable_for_fermi_levels_eV": null, "net_spin_μB": 1, "structure": "One P lies 0.73 Å from a 4-fold site of In, with 1 O at 1.63 Å and 1 P at 2.17 Å. One O lies 0.97 Å from a 4-fold site of In, with 2 P at 1.63 to 1.67 Å. A 4-fold site of P is empty, 2.28 Å from the P and 3.04 Å from the O. A 4-fold site of P is empty, 2.96 Å from the P and 2.84 Å from the O. The two empty sites are 4.18 Å apart. Those two atoms are 1.63 Å apart. Of the host's other atoms, these have drawn together: In–In from 4.18 to 3.21 Å. Its largest moments, in μB, are 0.65 on P.", "energy_eV": {"HSE06": 5795.627}, "of_which_Kumagai_Oba_correction_eV": 0.475}, {"method": "HSE06, with r²SCAN's change to the finer mesh in its energy", "charge": 2, "stable_for_fermi_levels_eV": [0.0, 0.22], "net_spin_μB": 0, "structure": "One O lies between the sites, with 1 P at 1.56 Å and 1 In at 2.20 Å. A 4-fold site of In is empty, 2.00 Å from the O. A 4-fold site of P is empty, 3.29 Å from the O. The two empty sites are 2.56 Å apart. Of the host's other atoms, these have drawn together: P–P from 4.18 to 2.48 Å. Of the host's other atoms, these have drawn apart: In–P from 2.56 to 3.48 Å.", "energy_eV": {"HSE06": 5795.375}, "of_which_Kumagai_Oba_correction_eV": 0.138, "nearest_atoms": ["O 0.51 1.34 0.71", "P -0.19 0.85 2.02", "P -1.94 -0.90 1.87", "In 1.87 2.98 0.19", "P -2.33 1.38 -0.95", "In -1.30 -3.16 -2.94", "In 2.25 0.39 -2.94", "In 2.29 -3.24 0.72", "In 1.82 -0.10 3.44", "P 3.49 1.53 -1.11", "In -1.19 2.93 3.35"], "next_state_found": {"method": "HSE06, with r²SCAN's change to the finer mesh in its energy", "higher_by_eV": {"HSE06": 0.09}, "net_spin_μB": 0, "structure": "One O lies between the sites, with 2 P at 1.69 Å. A 4-fold site of P is empty, 3.10 Å from the O. A 4-fold site of In is empty, 1.03 Å from the O. The two empty sites are 2.56 Å apart."}}, {"method": "HSE06, with r²SCAN's change to the finer mesh in its energy", "charge": 1, "stable_for_fermi_levels_eV": null, "net_spin_μB": 1, "structure": "One P lies between the sites, with 1 P at 2.27 Å and 2 In at 2.74 to 2.93 Å. One O lies 0.64 Å from a 4-fold site of P, with 3 In at 2.16 to 2.17 Å. A 4-fold site of P is empty, 1.55 Å from the P and 4.72 Å from the O. A 4-fold site of In is empty, 1.31 Å from the P and 3.20 Å from the O. The two empty sites are 2.56 Å apart. Those two atoms are 4.14 Å apart. Its largest moments, in μB, are 0.32 on P, 0.25 on P and 0.10 on In.", "energy_eV": {"HSE06": 5795.613}, "of_which_Kumagai_Oba_correction_eV": -0.016}, {"method": "HSE06, with r²SCAN's change to the finer mesh in its energy", "charge": 0, "stable_for_fermi_levels_eV": [0.22, 0.36], "net_spin_μB": 2, "structure": "One O lies 0.62 Å from a 4-fold site of P, with 3 In at 2.17 Å. A 4-fold site of In is empty, 3.18 Å from the O. Its largest moments, in μB, are 0.70 on P, 0.40 on P and 0.39 on P.", "energy_eV": {"HSE06": 5795.81}, "of_which_Kumagai_Oba_correction_eV": 0, "nearest_atoms": ["O -0.92 0.92 -0.92", "In -1.95 1.96 0.68", "In -1.95 -0.68 -1.96", "In 0.69 1.95 -1.95", "P 2.33 -2.29 -0.39", "P 2.33 0.39 2.29", "P -0.56 -2.47 2.47"], "next_state_found": {"method": "HSE06, with r²SCAN's change to the finer mesh in its energy", "higher_by_eV": {"HSE06": 0.15}, "net_spin_μB": 0, "structure": "One P lies between the sites, with 1 P at 2.33 Å and 2 In at 2.64 to 2.66 Å. One O lies 0.64 Å from a 4-fold site of P, with 3 In at 2.15 to 2.17 Å. A 4-fold site of P is empty, 1.27 Å from the P and 4.71 Å from the O. A 4-fold site of In is empty, 1.56 Å from the P and 3.19 Å from the O. The two empty sites are 2.56 Å apart. Those two atoms are 4.19 Å apart."}}, {"method": "HSE06, with r²SCAN's change to the finer mesh in its energy", "charge": -1, "stable_for_fermi_levels_eV": [0.36, 0.69], "net_spin_μB": 1, "structure": "One O lies 0.62 Å from a 4-fold site of P, with 3 In at 2.16 to 2.17 Å. A 4-fold site of In is empty, 3.18 Å from the O. Its largest moments, in μB, are 0.75 on P.", "energy_eV": {"HSE06": 5796.166}, "of_which_Kumagai_Oba_correction_eV": 0.184, "nearest_atoms": ["O -0.92 0.92 -0.92", "In -1.92 1.96 0.69", "In -1.92 -0.70 -1.96", "In 0.71 1.94 -1.94", "P 2.20 -2.25 -0.36", "P 2.20 0.36 2.25", "P -0.60 -2.50 2.50"], "next_state_found": {"method": "HSE06, with r²SCAN's change to the finer mesh in its energy", "higher_by_eV": {"HSE06": 0.1}, "net_spin_μB": 1, "structure": "One O lies 0.63 Å from a 4-fold site of P, with 3 In at 2.17 Å. A 4-fold site of In is empty, 3.18 Å from the O. Its largest moments, in μB, are 0.36 on P and 0.33 on P."}}, {"method": "HSE06, with r²SCAN's change to the finer mesh in its energy", "charge": -2, "stable_for_fermi_levels_eV": [0.69, 1.35], "net_spin_μB": 0, "structure": "One O lies 0.62 Å from a 4-fold site of P, with 3 In at 2.17 Å. A 4-fold site of In is empty, 3.18 Å from the O.", "energy_eV": {"HSE06": 5796.854}, "of_which_Kumagai_Oba_correction_eV": 0.534, "nearest_atoms": ["O -0.92 -0.92 0.92", "In -1.93 0.71 1.93", "In -1.93 -1.93 -0.71", "In 0.71 -1.93 1.93", "P -0.36 2.23 -2.23", "P 2.23 2.23 0.37", "P 2.23 -0.37 -2.23"]}], "search": {"charges_tried": [-4, -3, -2, -1, 0, 1, 2, 3, 4, 5, 6], "r2SCAN_relaxations_in_the_small_cell": 580, "r2SCAN_relaxations_in_the_main_cell": 107, "HSE06_relaxations": 26}, "host_crystal": {"lattice": "relaxed in r²SCAN", "primitive_cell_Å": ["2.9536 -2.9536 0.0000", "-2.9536 0.0000 -2.9536", "2.9536 2.9536 0.0000"], "atoms_Å": ["In 0.0000 0.0000 0.0000", "P 1.4768 -1.4768 -1.4768"], "static_permittivity_in_r2SCAN_xx_yy_zz": [12.7, 12.7, 12.7], "supercells": {"small": {"atoms": 64, "nearest_image_Å": 11.8}, "main": {"atoms": 216, "nearest_image_Å": 17.7, "matrix": [[-3, -6, -3], [-3, 0, 3], [-3, 0, -3]], "k_point": [0.23, -0.23, -0.25]}, "large": {"atoms": 512, "nearest_image_Å": 23.6}}}, "notes_on_the_results": {"notes_with_values_in_HSE06_unless_they_name_another_method": ["O_P–v_In(+4) is metastable: in r²SCAN the same atoms are 1.36 eV lower as another defect, which isn't counted and wasn't itself searched. There: One P lies 0.42 Å from a 4-fold site of In, with 1 O at 1.57 Å and 2 P at 2.35 Å. One O lies between the sites, with 1 P at 1.57 Å and 1 In at 2.24 Å. A 4-fold site of P is empty, 2.21 Å from the P and 1.05 Å from the O. A 4-fold site of P is empty, 2.89 Å from the P and 4.15 Å from the O. The two empty sites are 4.18 Å apart. Those two atoms are 1.57 Å apart.", "O_P–v_In(+4) has more of the host's atoms off their sites than at -2, so its further carriers may be held by the rearranged host as much as by the defect.", "O_P–v_In(+2) is metastable: in r²SCAN the same atoms are 1.13 eV lower as another defect, which isn't counted and wasn't itself searched. There: One P lies 0.74 Å from a 4-fold site of In, with 2 P at 2.26 Å. One O lies 0.63 Å from a 4-fold site of P, with 3 In at 2.15 to 2.17 Å. A 4-fold site of P is empty, 2.12 Å from the P and 4.72 Å from the O. Those two atoms are 3.88 Å apart.", "In r²SCAN, at some Fermi levels, the atoms of O_P–v_In are lower as another defect of charge +2, which isn't counted. There: One P lies 0.74 Å from a 4-fold site of In, with 2 P at 2.26 Å. One O lies 0.63 Å from a 4-fold site of P, with 3 In at 2.15 to 2.17 Å. A 4-fold site of P is empty, 2.12 Å from the P and 4.72 Å from the O. Those two atoms are 3.88 Å apart.", "O_P–v_In(+2) has a state in which atoms of the host have joined or left their sites to take the further holes, which isn't counted. It would lie under the less positive charges for a Fermi level below 0.44 eV. The state that is given lies 0.52 eV above it.", "O_P–v_In(+5) has a state in which atoms of the host have joined or left their sites to take the further holes, which isn't counted. It would lie under the less positive charges for a Fermi level below 0.05 eV.", "v_In(0) is metastable: in r²SCAN the same atoms are 0.75 eV lower as another defect, which isn't counted and wasn't itself searched. There: One P lies on a 4-fold site of In, with 3 P at 2.27 to 2.28 Å. A 4-fold site of P is empty, 2.61 Å from the P. Of the host's other atoms, these have drawn together: In–In from 4.18 to 3.20 Å and In–In from 4.18 to 3.20 Å. Its largest moments, in μB, are 0.21 on In and 0.21 on In.", "v_In(0) has more of the host's atoms off their sites than at -3, so its further carriers may be held by the rearranged host as much as by the defect.", "v_In(-1) has another spin within 0.1 eV, so its spin is undecided.", "In r²SCAN, at some Fermi levels, the atoms of v_In are lower as another defect of charge +1, which isn't counted. There: One P lies on a 4-fold site of In, with 3 P at 2.27 Å. A 4-fold site of P is empty, 2.64 Å from the P.", "v_In(+1) has a state in which atoms of the host have joined or left their sites to take the further holes, which isn't counted. It would lie under the less positive charges for a Fermi level below 0.85 eV."]}, "run_times": ["search of many r²SCAN relaxations, four at a time, in the small cell, 16 runs (63 to 64 atoms): 884 to 2,451 s each on 16 vCPUs (AMD EPYC, Intel Xeon).", "r²SCAN relaxation, in the main cell, 109 runs: 4 to 36 s each on one H100.", "HSE06 band edges, in the primitive cell (2 atoms): 10 s on 32 vCPUs (AMD EPYC).", "r²SCAN band edges, in the primitive cell, 2 runs (2 atoms): 5 to 24 s each on 32 vCPUs (AMD EPYC).", "HSE06 relaxation, in the main cell, 27 runs: 12 to 66 s each on one H100.", "r²SCAN single point, in the main cell on 2×2×2 k-points, 39 runs: 8 to 16 s each on one H100.", "r²SCAN single point, in the main cell, 16 runs: 4 to 7 s each on one H100.", "r²SCAN relaxation, in the large cell, 7 runs: 12 to 98 s each on one H100."]}